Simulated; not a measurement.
{"material": "TiAl on InGaAs₂(110)", "family": "semiconductors under one contact", "design": {"semiconductor": "InGaAs2", "face": "(110)", "contact": "TiAl"}, "name": "TiAl on InGaAs₂(110)", "semiconductor": "InGaAs2", "semiconductor_face": "(110)", "contact": "TiAl", "contact_structure": "L1₀", "contact_space_group": "P4/mmm", "spin": "none, so any magnetic order is left out", "terminating_element": null, "segregated_element": null, "method": "Periodic cells of alternating semiconductor and contact, each with two interfaces and its own orientation of the contact, which takes the strain. The learned potential PET-MAD chose each cell's endings and arrangement. Our DFT code then relaxed all but the semiconductor's middle in r²SCAN (PAW, 480 eV). A barrier joins r²SCAN's Fermi level to the bulk's HSE06 band edges through the electrostatic potential in that middle, with spin–orbit coupling in the valence edge. It and the interface energy are means of the cell's two interfaces. The interface energy is against the bulk semiconductor and the strained contact, whose strain energy is the learned potential's, at the chemical potentials given, which are in the middle of any range that is left free, and against the pure element for any added atoms. That with no reservoir has each cell at the potentials that favour it least, of those that the two crystals allow with the difference between the two mixed elements held as given. A relaxation has settled once its forces are under 0.12 eV/Å and the next step promises under 0.03 eV, or once they are under 0.35 eV/Å and two steps have gained under 0.03 eV.", "check_against_measurements": {"summary": "The calculated electron barriers were compared with 84 published values, for cleanly laid metals and a few silicides on 16 semiconductors, and their difference between two semiconductors under one contact was 0.42 eV off (root mean square), or 0.38 eV without two partly finished cases. Diamond, SiC, GaN and ZnO were then set aside, as their barriers had been 0.6 to 1.2 eV off in separate checks of changing the contact, and on the other eleven it was 0.30 eV off, against 0.58 eV for predicting none, with barriers that were 0.16 eV too low on average, and nearly 0.4 eV on ZnS, ZnTe and CdTe. The difference between two contacts on one III–V crystal was worse than predicting none, and so was that between two nitrides or other such compounds on Si or Ge. On Ge, counting a later comparison, six of the seven contacts that were calculated under 0.35 eV measure 0.49 to 0.60. The ordered alloys, InAs, GaSb, AlSb, AlP, BP, BAs, BeTe, CdSe, the polar faces of CdS, compound contacts on any of these but Si and Ge, hole barriers, interface energies and the effect of changing the face are unchecked.", "properties": {"electron barrier": {"bar": "missed, with an error in a change of 0.42 eV, against a bar of 0.40 and 1.50 for predicting no change, once two partly finished cases are counted", "least_change_taken_as_resolved": "0.45 eV"}}, "failed": {"a barrier's change between two contacts on one III–V crystal": "an error in a change of 0.22 eV, against a bar of 0.40 and 0.17 for predicting no change", "a barrier's change between two nitrides or other such compounds on Si or Ge": "an error in a change of 0.36 eV, against a bar of 0.40 and 0.26 for predicting no change"}}, "notes": ["arsenic's chemical potential is against its layers as r²SCAN relaxed them, which lie much further apart than in grey arsenic", "every interface is clean and at 0 K; the search lets the outer 3 to 4 Å of each crystal mix, which for a reactive metal can take up most or all of the contact, as that may be only 11 Å thick", "the search is short and can miss the lowest arrangement, and the barriers have no image lowering or band bending", "the k-mesh is shifted to leave out the zone's centre, so states at a band's very edge aren't sampled; a negative barrier means that the Fermi level lies in the band, and its size is rough", "VASP supplied the band edges' small steps from the k-mesh to the true extrema, and the spin–orbit shift", "the two mixed elements' chemical potentials differ as the energies of formation of InAs and GaAs do, or as nearly as the contact allows", "InGaAs₂ is an ordered crystal, which stands for the alloy with equal parts"], "caution": "Some of these results are doubtful; see the notes after them.", "electron_barrier_eV": -0.1, "hole_barrier_eV": 0.62, "hse06_band_gap_eV": 0.52, "interface_energy_J_per_m2": 0.36, "interface_energy_with_no_reservoir_J_per_m2": 0.91, "values_are": "means over the cells", "cells_without_a_result": 0, "barrier_standard_error_eV": 0.12, "barrier_standard_error_is": "from these cells' scatter", "chemical_potentials_against_the_elements_eV": {"In": -0.36, "Ga": -0.49, "As": -0.36, "Ti": -0.45, "Al": -0.45}, "cells": [{"contact_face": "(110)", "contact_strains_percent": [5.3, 2.2], "area_angstrom2": 49.2, "formula": "Al16As24Ga10In10Ti20", "electron_barrier_eV": -0.29, "hole_barrier_eV": 0.8, "interface_energy_J_per_m2": 0.01, "k_mesh": [4, 4, 1], "largest_force_eV_per_angstrom": 0.026, "relaxation_settled": true, "thickest_mixed_layer_angstrom": 0.0, "contact_atoms": 36, "contact_atoms_over_3.6_angstrom_from_the_semiconductors": 24, "structure_from_the_learned_potential": {"lattice_angstrom": [[4.154, 5.92, 0.0], [-4.154, 5.92, 0.0], [2.073, 2.807, 34.869]], "species": ["Ti", "Ti", "Ti", "Ti", "Al", "Al", "Al", "Al", "Ti", "Ti", "Ti", "Ti", "As", "As", "As", "As", "In", "In", "Ga", "Ga", "As", "As", "As", "In", "As", "In", "Ga", "As", "Ga", "As", "As", "In", "As", "In", "Ga", "As", "Ga", "As", "As", "In", "As", "In", "Ga", "As", "Ga", "As", "As", "As", "In", "In", "Ga", "Ga", "As", "As", "As", "As", "Ti", "Ti", "Ti", "Ti", "Al", "Al", "Al", "Al", "Ti", "Ti", "Ti", "Ti", "Al", "Al", "Al", "Al", "Ti", "Ti", "Ti", "Ti", "Al", "Al", "Al", "Al"], "cartesian_positions_angstrom": [[0.007, 11.92, -14.724], [0.007, 6.0, -14.724], [0.007, 8.98, -14.692], [0.007, 3.06, -14.692], [-2.07, 7.486, -13.462], [2.084, 7.486, -13.462], [2.084, 4.471, -13.296], [-2.07, 4.471, -13.296], [0.007, 5.895, -11.906], [0.007, 11.815, -11.906], [0.005, 2.93, -11.854], [0.005, 8.85, -11.854], [-2.072, 7.239, -10.997], [2.083, 7.239, -10.997], [0.01, 4.704, -9.555], [0.01, 10.624, -9.555], [2.086, 9.108, -9.104], [-2.068, 9.108, -9.104], [0.002, 5.91, -7.288], [0.002, 11.83, -7.288], [-2.072, 7.272, -7.26], [2.082, 7.272, -7.26], [0.0, 10.478, -5.193], [-2.077, 8.88, -5.193], [0.0, 4.557, -5.193], [-2.077, 2.96, -5.193], [-4.154, 5.92, -3.116], [-2.077, 7.283, -3.116], [0.0, 5.92, -3.116], [2.077, 7.283, -3.116], [0.0, 10.478, -1.038], [-2.077, 8.88, -1.038], [0.0, 4.557, -1.038], [-2.077, 2.96, -1.038], [-4.154, 5.92, 1.038], [-2.077, 7.283, 1.038], [0.0, 5.92, 1.038], [2.077, 7.283, 1.038], [0.0, 10.478, 3.116], [-2.077, 8.88, 3.116], [0.0, 4.557, 3.116], [-2.077, 2.96, 3.116], [-4.154, 5.92, 5.193], [-2.077, 7.283, 5.193], [0.0, 5.92, 5.193], [2.077, 7.283, 5.193], [-0.0, 4.54, 7.232], [-0.0, 10.46, 7.232], [-2.078, 8.858, 7.31], [2.076, 8.858, 7.31], [-0.0, 6.02, 9.182], [-0.0, 11.94, 9.182], [2.078, 7.362, 9.576], [-2.076, 7.362, 9.576], [-0.001, 10.077, 10.841], [-0.001, 4.157, 10.841], [2.076, 5.769, 11.765], [-2.078, 5.77, 11.765], [2.079, 8.729, 11.821], [-2.075, 8.729, 11.821], [0.0, 1.375, 13.198], [0.0, 7.295, 13.198], [0.002, 10.303, 13.338], [0.002, 4.383, 13.338], [2.079, 5.87, 14.59], [-2.075, 5.87, 14.59], [2.08, 8.815, 14.618], [-2.074, 8.815, 14.618], [0.002, 1.42, 15.988], [0.002, 4.391, 16.024], [0.002, 7.34, 15.988], [0.002, 10.311, 16.024], [-2.074, 8.818, 17.38], [2.08, 5.877, 17.381], [2.08, 8.818, 17.38], [-2.074, 5.877, 17.381], [0.002, 1.417, 18.777], [0.002, 4.387, 18.732], [0.002, 7.337, 18.777], [0.002, 10.307, 18.732]]}, "structure_relaxed_in_r2scan": {"lattice_angstrom": [[4.154, 5.92, 0.0], [-4.154, 5.92, 0.0], [2.072, 2.855, 34.844]], "species": ["Ti", "Ti", "Ti", "Ti", "Al", "Al", "Al", "Al", "Ti", "Ti", "Ti", "Ti", "As", "As", "As", "As", "In", "In", "Ga", "Ga", "As", "As", "As", "In", "As", "In", "Ga", "As", "Ga", "As", "As", "In", "As", "In", "Ga", "As", "Ga", "As", "As", "In", "As", "In", "Ga", "As", "Ga", "As", "As", "As", "In", "In", "Ga", "Ga", "As", "As", "As", "As", "Ti", "Ti", "Ti", "Ti", "Al", "Al", "Al", "Al", "Ti", "Ti", "Ti", "Ti", "Al", "Al", "Al", "Al", "Ti", "Ti", "Ti", "Ti", "Al", "Al", "Al", "Al"], "cartesian_positions_angstrom": [[0.006, 11.882, -14.729], [0.006, 5.962, -14.729], [0.005, 8.94, -14.681], [0.005, 3.02, -14.681], [-2.072, 7.455, -13.446], [2.082, 7.455, -13.446], [2.082, 4.456, -13.287], [-2.072, 4.456, -13.287], [0.005, 5.892, -11.9], [0.005, 11.812, -11.9], [0.005, 2.906, -11.88], [0.005, 8.826, -11.88], [-2.072, 7.243, -10.977], [2.082, 7.243, -10.977], [0.006, 4.726, -9.524], [0.006, 10.646, -9.524], [2.083, 9.11, -9.116], [-2.071, 9.11, -9.116], [0.003, 5.926, -7.305], [0.003, 11.846, -7.305], [-2.074, 7.279, -7.247], [2.08, 7.279, -7.247], [0.0, 10.478, -5.193], [-2.077, 8.88, -5.193], [0.0, 4.557, -5.193], [-2.077, 2.96, -5.193], [-4.154, 5.92, -3.116], [-2.077, 7.283, -3.116], [0.0, 5.92, -3.116], [2.077, 7.283, -3.116], [0.0, 10.478, -1.038], [-2.077, 8.88, -1.038], [0.0, 4.557, -1.038], [-2.077, 2.96, -1.038], [-4.154, 5.92, 1.038], [-2.077, 7.283, 1.038], [0.0, 5.92, 1.038], [2.077, 7.283, 1.038], [0.0, 10.478, 3.116], [-2.077, 8.88, 3.116], [0.0, 4.557, 3.116], [-2.077, 2.96, 3.116], [-4.154, 5.92, 5.193], [-2.077, 7.283, 5.193], [0.0, 5.92, 5.193], [2.077, 7.283, 5.193], [-0.0, 4.554, 7.225], [-0.0, 10.474, 7.225], [-2.077, 8.86, 7.324], [2.077, 8.86, 7.324], [-0.001, 6.025, 9.207], [-0.001, 11.945, 9.207], [2.076, 7.377, 9.561], [-2.078, 7.377, 9.561], [-0.0, 10.079, 10.827], [-0.0, 4.159, 10.827], [2.077, 5.751, 11.79], [-2.077, 5.751, 11.79], [2.077, 8.737, 11.833], [-2.077, 8.737, 11.833], [-0.0, 1.37, 13.198], [-0.0, 7.29, 13.198], [0.0, 10.288, 13.328], [0.0, 4.368, 13.328], [2.077, 5.854, 14.575], [-2.077, 5.854, 14.575], [2.077, 8.802, 14.628], [-2.077, 8.802, 14.628], [0.0, 1.4, 15.98], [0.0, 4.386, 16.017], [0.0, 7.321, 15.98], [0.0, 10.306, 16.017], [-2.077, 8.817, 17.374], [2.077, 5.865, 17.37], [2.077, 8.817, 17.374], [-2.077, 5.865, 17.37], [0.0, 1.408, 18.764], [-0.0, 4.392, 18.72], [0.0, 7.328, 18.764], [-0.0, 10.312, 18.72]]}}, {"contact_face": "(001)", "contact_strains_percent": [5.3, -1.5], "area_angstrom2": 49.2, "formula": "Al18As24Ga10In10Ti28", "electron_barrier_eV": -0.21, "hole_barrier_eV": 0.73, "interface_energy_J_per_m2": 0.25, "rough_electron_barriers_at_the_semiconductors_upper_and_lower_faces_from_the_field_in_its_middle_eV": [0.0, -0.42], "depth_of_the_deepest_atom_whose_bonding_differs_from_the_bulks_angstrom": 4.4, "k_mesh": [4, 4, 1], "largest_force_eV_per_angstrom": 0.106, "relaxation_settled": true, "thickest_mixed_layer_angstrom": 2.0, "contact_atoms": 46, "contact_atoms_over_3.6_angstrom_from_the_semiconductors": 28, "structure_from_the_learned_potential": {"lattice_angstrom": [[0.0, 5.92, 0.0], [-8.308, 0.0, 0.0], [2.782, 1.48, 37.095]], "species": ["Al", "Al", "Al", "Al", "Al", "Al", "Ti", "Ti", "Ti", "Ti", "Ti", "Ti", "As", "As", "As", "As", "Ti", "Ti", "In", "In", "As", "Ga", "Ga", "As", "As", "In", "As", "In", "Ga", "As", "Ga", "As", "As", "In", "As", "In", "Ga", "As", "Ga", "As", "As", "In", "As", "In", "Ga", "As", "Ga", "As", "As", "As", "In", "In", "Ga", "Ti", "Ga", "Ti", "As", "As", "As", "As", "Ti", "Ti", "Ti", "Ti", "Ti", "Ti", "Al", "Al", "Al", "Al", "Al", "Al", "Ti", "Ti", "Ti", "Ti", "Ti", "Ti", "Al", "Al", "Al", "Al", "Al", "Al", "Ti", "Ti", "Ti", "Ti", "Ti", "Ti"], "cartesian_positions_angstrom": [[-5.959, 5.374, -14.775], [-5.954, 2.425, -14.745], [-3.151, 2.396, -14.691], [-0.421, 2.389, -14.68], [-3.139, 5.384, -14.662], [-0.424, 5.374, -14.65], [-7.234, 3.919, -12.756], [-4.608, 3.957, -12.803], [-4.658, 6.835, -12.825], [-7.282, 6.827, -12.758], [-1.731, 3.848, -12.598], [-1.834, 6.795, -12.484], [-3.468, 2.454, -11.189], [-5.861, 5.433, -10.915], [-0.13, 2.344, -11.051], [-1.987, 5.223, -10.464], [-5.956, 2.389, -10.374], [-3.837, 6.616, -9.508], [0.3, 4.326, -9.208], [-3.896, 3.749, -8.691], [-6.154, 1.546, -7.652], [0.063, 6.062, -7.201], [-4.137, 6.048, -7.009], [-2.088, 1.547, -7.514], [-4.154, 4.557, -5.193], [-6.231, 2.96, -5.193], [-8.308, 4.557, -5.193], [-2.077, 2.96, -5.193], [-4.154, 0.0, -3.116], [-6.231, 1.363, -3.116], [-8.308, 0.0, -3.116], [-2.077, 1.363, -3.116], [-4.154, 4.557, -1.038], [-6.231, 2.96, -1.038], [-8.308, 4.557, -1.038], [-2.077, 2.96, -1.038], [-4.154, 0.0, 1.038], [-6.231, 1.363, 1.038], [-8.308, 0.0, 1.038], [-2.077, 1.363, 1.038], [-4.154, 4.557, 3.116], [-6.231, 2.96, 3.116], [-8.308, 4.557, 3.116], [-2.077, 2.96, 3.116], [-4.154, 0.0, 5.193], [-6.231, 1.363, 5.193], [-8.308, 0.0, 5.193], [-2.077, 1.363, 5.193], [-4.268, 4.388, 7.198], [-8.122, 4.553, 7.315], [-2.044, 2.817, 7.455], [-6.342, 2.311, 7.764], [-0.56, 0.834, 8.456], [-6.111, 5.34, 8.781], [-2.952, 5.648, 8.947], [-0.516, 4.329, 9.981], [-4.694, 1.07, 10.069], [-6.324, 3.827, 10.697], [-2.843, 3.859, 10.792], [-0.365, 0.889, 10.905], [-4.592, 5.365, 12.159], [-4.542, 2.418, 12.224], [-7.353, 2.425, 12.509], [-1.722, 2.408, 12.528], [-7.348, 5.375, 12.532], [-1.746, 5.379, 12.567], [-5.897, 0.933, 14.371], [-3.204, 0.935, 14.37], [-5.898, 3.897, 14.408], [-3.199, 3.889, 14.408], [-0.388, 3.884, 14.478], [-0.387, 0.946, 14.492], [-1.792, 5.372, 16.411], [-7.304, 5.373, 16.415], [-4.547, 5.372, 16.418], [-1.791, 2.409, 16.422], [-7.304, 2.409, 16.427], [-4.547, 2.406, 16.412], [-3.161, 0.932, 18.408], [-0.393, 0.926, 18.409], [-5.932, 0.927, 18.408], [-3.161, 3.894, 18.409], [-0.393, 3.897, 18.407], [-5.932, 3.895, 18.407], [-1.765, 5.374, 20.402], [-7.316, 5.366, 20.417], [-4.56, 5.37, 20.394], [-1.765, 2.414, 20.404], [-7.314, 2.403, 20.391], [-4.562, 2.41, 20.395]]}, "structure_relaxed_in_r2scan": {"lattice_angstrom": [[0.0, 5.92, 0.0], [-8.308, 0.0, 0.0], [2.784, 1.46, 37.108]], "species": ["Al", "Al", "Al", "Al", "Al", "Al", "Ti", "Ti", "Ti", "Ti", "Ti", "Ti", "As", "As", "As", "As", "Ti", "Ti", "In", "In", "As", "Ga", "Ga", "As", "As", "In", "As", "In", "Ga", "As", "Ga", "As", "As", "In", "As", "In", "Ga", "As", "Ga", "As", "As", "In", "As", "In", "Ga", "As", "Ga", "As", "As", "As", "In", "In", "Ga", "Ti", "Ga", "Ti", "As", "As", "As", "As", "Ti", "Ti", "Ti", "Ti", "Ti", "Ti", "Al", "Al", "Al", "Al", "Al", "Al", "Ti", "Ti", "Ti", "Ti", "Ti", "Ti", "Al", "Al", "Al", "Al", "Al", "Al", "Ti", "Ti", "Ti", "Ti", "Ti", "Ti"], "cartesian_positions_angstrom": [[-5.958, 5.4, -14.768], [-5.952, 2.448, -14.738], [-3.147, 2.424, -14.694], [-0.422, 2.414, -14.68], [-3.138, 5.402, -14.655], [-0.418, 5.386, -14.643], [-7.236, 3.91, -12.768], [-4.598, 4.004, -12.792], [-4.656, 6.878, -12.841], [-7.296, 6.85, -12.742], [-1.721, 3.85, -12.59], [-1.844, 6.838, -12.472], [-3.489, 2.489, -11.18], [-5.852, 5.46, -10.894], [-0.133, 2.347, -11.006], [-1.994, 5.241, -10.479], [-5.951, 2.342, -10.394], [-3.832, 6.631, -9.552], [0.314, 4.405, -9.301], [-3.922, 3.752, -8.635], [-6.142, 1.577, -7.643], [0.063, 6.07, -7.215], [-4.151, 6.051, -7.015], [-2.128, 1.556, -7.502], [-4.154, 4.557, -5.193], [-6.231, 2.96, -5.193], [-8.308, 4.557, -5.193], [-2.077, 2.96, -5.193], [-4.154, 0.0, -3.116], [-6.231, 1.363, -3.116], [-8.308, 0.0, -3.116], [-2.077, 1.363, -3.116], [-4.154, 4.557, -1.038], [-6.231, 2.96, -1.038], [-8.308, 4.557, -1.038], [-2.077, 2.96, -1.038], [-4.154, 0.0, 1.038], [-6.231, 1.363, 1.038], [-8.308, 0.0, 1.038], [-2.077, 1.363, 1.038], [-4.154, 4.557, 3.116], [-6.231, 2.96, 3.116], [-8.308, 4.557, 3.116], [-2.077, 2.96, 3.116], [-4.154, 0.0, 5.193], [-6.231, 1.363, 5.193], [-8.308, 0.0, 5.193], [-2.077, 1.363, 5.193], [-4.255, 4.415, 7.232], [-8.123, 4.581, 7.316], [-2.014, 2.844, 7.429], [-6.339, 2.352, 7.726], [-0.484, 0.886, 8.474], [-6.152, 5.43, 8.908], [-2.921, 5.679, 8.966], [-0.544, 4.416, 10.032], [-4.634, 1.117, 10.038], [-6.323, 3.804, 10.683], [-2.851, 3.828, 10.756], [-0.33, 0.907, 10.934], [-4.584, 5.343, 12.172], [-4.535, 2.429, 12.221], [-7.337, 2.44, 12.526], [-1.719, 2.43, 12.539], [-7.334, 5.358, 12.559], [-1.744, 5.374, 12.559], [-5.89, 0.936, 14.369], [-3.191, 0.937, 14.37], [-5.884, 3.895, 14.42], [-3.198, 3.888, 14.418], [-0.383, 3.888, 14.492], [-0.39, 0.944, 14.494], [-1.792, 5.382, 16.411], [-7.292, 5.377, 16.397], [-4.542, 5.378, 16.412], [-1.793, 2.412, 16.42], [-7.295, 2.415, 16.42], [-4.543, 2.4, 16.412], [-3.159, 0.933, 18.424], [-0.387, 0.928, 18.411], [-5.93, 0.928, 18.418], [-3.156, 3.897, 18.42], [-0.388, 3.9, 18.418], [-5.933, 3.896, 18.418], [-1.757, 5.385, 20.417], [-7.311, 5.374, 20.449], [-4.556, 5.371, 20.416], [-1.765, 2.42, 20.436], [-7.312, 2.397, 20.421], [-4.567, 2.413, 20.411]]}}, {"contact_face": "(001)", "contact_strains_percent": [4.5, -0.7], "area_angstrom2": 98.4, "formula": "Al37As58Ga28In28Ti48", "electron_barrier_eV": 0.25, "hole_barrier_eV": 0.27, "interface_energy_J_per_m2": 0.49, "k_mesh": [4, 2, 1], "largest_force_eV_per_angstrom": 0.082, "relaxation_settled": true, "thickest_mixed_layer_angstrom": 0.2, "contact_atoms": 85, "contact_atoms_over_3.6_angstrom_from_the_semiconductors": 60, "structure_from_the_learned_potential": {"lattice_angstrom": [[8.308, 0.0, 0.0], [0.0, 11.84, 0.0], [1.752, 5.158, 42.978]], "species": ["Al", "Al", "Al", "Al", "Al", "Al", "Al", "Al", "Al", "Al", "Al", "Al", "Ti", "Ti", "Ti", "Ti", "Ti", "Ti", "Ti", "Ti", "Ti", "Ti", "Ti", "Ti", "As", "As", "As", "As", "As", "Ga", "As", "As", "In", "In", "In", "In", "Ga", "Ga", "Ga", "As", "As", "Ga", "As", "In", "As", "As", "As", "In", "In", "In", "Ga", "Ga", "Ga", "Ga", "As", "As", "As", "As", "As", "In", "As", "In", "As", "In", "As", "In", "Ga", "As", "Ga", "As", "Ga", "As", "Ga", "As", "As", "In", "As", "In", "As", "In", "As", "In", "Ga", "As", "Ga", "As", "Ga", "As", "Ga", "As", "As", "In", "As", "In", "As", "In", "As", "In", "Ga", "As", "Ga", "As", "Ga", "As", "Ga", "As", "As", "As", "As", "As", "In", "In", "In", "In", "Ga", "Ga", "Ga", "As", "Ga", "As", "As", "As", "In", "As", "As", "In", "In", "As", "In", "Ga", "Ga", "Al", "As", "As", "As", "As", "As", "As", "Ga", "Ti", "Ti", "Ti", "Ti", "Ti", "Ti", "Ti", "Ti", "Ti", "Ti", "Ti", "Ti", "Al", "Al", "Al", "Al", "Al", "Al", "Al", "Al", "Al", "Al", "Al", "Al", "Ti", "Ti", "Ti", "Ti", "Ti", "Ti", "Ti", "Ti", "Ti", "Ti", "Ti", "Ti", "Al", "Al", "Al", "Al", "Al", "Al", "Al", "Al", "Al", "Al", "Al", "Al", "Ti", "Ti", "Ti", "Ti", "Ti", "Ti", "Ti", "Ti", "Ti", "Ti", "Ti", "Ti"], "cartesian_positions_angstrom": [[0.044, 9.44, -17.516], [4.228, 9.449, -17.514], [6.285, 11.434, -17.511], [2.142, 11.432, -17.507], [4.218, 1.551, -17.496], [0.052, 1.552, -17.492], [2.136, 3.503, -17.484], [0.065, 5.456, -17.466], [4.206, 5.452, -17.464], [2.137, 7.402, -17.463], [6.29, 7.467, -17.46], [6.284, 3.5, -17.452], [2.142, 9.453, -15.605], [0.06, 7.458, -15.532], [4.214, 7.462, -15.53], [0.086, 11.413, -15.511], [2.127, 1.526, -15.488], [6.284, 9.544, -15.507], [4.193, 11.438, -15.482], [6.285, 5.474, -15.456], [6.302, 1.521, -15.444], [0.029, 3.481, -15.433], [4.226, 3.463, -15.421], [2.145, 5.36, -15.394], [8.279, 5.482, -13.711], [0.126, 9.434, -13.74], [4.311, 5.468, -13.695], [4.109, 9.469, -13.721], [6.33, 11.573, -13.568], [0.098, 1.521, -13.556], [4.174, 1.534, -13.544], [2.094, 3.285, -13.53], [2.142, 7.553, -13.42], [6.265, 7.66, -13.371], [2.025, 11.36, -13.098], [6.33, 3.381, -12.845], [7.523, 0.688, -11.263], [0.07, 5.815, -11.114], [4.222, 5.827, -11.103], [2.135, 7.133, -10.956], [6.298, 7.142, -10.925], [3.04, 0.629, -10.947], [8.273, 10.753, -9.482], [6.34, 2.711, -9.701], [4.106, 10.726, -9.402], [0.115, 4.279, -9.274], [4.272, 4.324, -9.241], [2.23, 2.708, -9.45], [2.049, 9.126, -9.256], [6.224, 9.151, -9.267], [0.042, 5.879, -7.295], [4.201, 5.907, -7.28], [8.251, 11.873, -7.248], [4.143, 11.872, -7.217], [6.266, 7.324, -7.312], [2.096, 7.31, -7.306], [6.201, 1.401, -7.323], [2.051, 1.333, -7.213], [0.0, 10.478, -5.193], [6.231, 8.88, -5.193], [0.0, 4.557, -5.193], [6.231, 2.96, -5.193], [4.154, 10.478, -5.193], [2.077, 8.88, -5.193], [4.154, 4.557, -5.193], [2.077, 2.96, -5.193], [0.0, 0.0, -3.116], [6.231, 7.283, -3.116], [0.0, 5.92, -3.116], [6.231, 1.363, -3.116], [4.154, 0.0, -3.116], [2.077, 7.283, -3.116], [4.154, 5.92, -3.116], [2.077, 1.363, -3.116], [0.0, 10.478, -1.038], [6.231, 8.88, -1.038], [0.0, 4.557, -1.038], [6.231, 2.96, -1.038], [4.154, 10.478, -1.038], [2.077, 8.88, -1.038], [4.154, 4.557, -1.038], [2.077, 2.96, -1.038], [0.0, 0.0, 1.038], [6.231, 7.283, 1.038], [0.0, 5.92, 1.038], [6.231, 1.363, 1.038], [4.154, 0.0, 1.038], [2.077, 7.283, 1.038], [4.154, 5.92, 1.038], [2.077, 1.363, 1.038], [0.0, 10.478, 3.116], [6.231, 8.88, 3.116], [0.0, 4.557, 3.116], [6.231, 2.96, 3.116], [4.154, 10.478, 3.116], [2.077, 8.88, 3.116], [4.154, 4.557, 3.116], [2.077, 2.96, 3.116], [0.0, 0.0, 5.193], [6.231, 7.283, 5.193], [0.0, 5.92, 5.193], [6.231, 1.363, 5.193], [4.154, 0.0, 5.193], [2.077, 7.283, 5.193], [4.154, 5.92, 5.193], [2.077, 1.363, 5.193], [0.004, 10.378, 7.138], [4.137, 10.379, 7.199], [0.018, 4.616, 7.303], [4.133, 4.647, 7.348], [6.223, 3.04, 7.244], [6.228, 8.816, 7.298], [2.074, 2.943, 7.315], [2.064, 8.765, 7.359], [4.203, 11.744, 9.21], [8.25, 11.561, 9.258], [0.056, 6.18, 9.264], [6.266, 1.239, 9.212], [4.03, 6.227, 9.356], [2.022, 1.091, 9.323], [6.268, 7.496, 9.557], [2.022, 7.615, 9.701], [7.304, 9.64, 10.977], [8.174, 4.492, 11.064], [4.002, 4.474, 11.098], [6.093, 2.954, 11.112], [1.92, 2.923, 11.123], [4.65, 10.781, 11.557], [3.801, 8.788, 13.153], [8.081, 4.886, 13.427], [3.904, 4.833, 13.481], [3.918, 0.573, 13.497], [5.853, 6.65, 13.557], [1.896, 6.638, 13.558], [7.837, 8.826, 13.602], [1.825, 10.798, 13.739], [5.974, 2.56, 13.756], [1.849, 2.603, 13.776], [5.99, 10.726, 13.823], [8.034, 6.752, 15.394], [1.781, 8.666, 15.415], [5.967, 4.736, 15.425], [8.06, 2.765, 15.424], [1.835, 4.733, 15.448], [3.88, 6.682, 15.488], [3.907, 2.77, 15.482], [5.904, 8.61, 15.504], [8.069, 10.644, 15.515], [1.845, 0.754, 15.557], [5.956, 0.772, 15.57], [3.882, 10.614, 15.614], [8.046, 4.742, 17.446], [8.055, 0.796, 17.462], [1.79, 6.698, 17.479], [3.892, 4.726, 17.481], [8.042, 8.643, 17.485], [1.809, 2.777, 17.485], [5.981, 2.786, 17.484], [5.974, 6.674, 17.491], [3.858, 8.633, 17.5], [5.984, 10.614, 17.501], [3.888, 0.799, 17.515], [1.796, 10.612, 17.524], [8.044, 6.687, 19.504], [3.885, 6.684, 19.494], [1.806, 8.654, 19.511], [8.04, 10.638, 19.482], [5.965, 8.655, 19.49], [3.89, 10.634, 19.481], [1.808, 0.783, 19.482], [8.046, 2.757, 19.492], [5.974, 0.781, 19.471], [3.892, 2.759, 19.494], [1.806, 4.724, 19.498], [5.974, 4.723, 19.503], [8.044, 4.719, 21.493], [3.887, 4.719, 21.493], [1.812, 6.695, 21.494], [8.038, 8.676, 21.488], [5.962, 6.699, 21.489], [3.888, 8.67, 21.484], [1.808, 10.647, 21.487], [8.041, 0.771, 21.488], [5.966, 10.646, 21.483], [3.89, 0.773, 21.487], [1.814, 2.741, 21.492], [5.964, 2.739, 21.49], [8.043, 6.707, 23.48], [3.888, 6.707, 23.483], [1.805, 8.675, 23.485], [8.04, 10.636, 23.5], [5.971, 8.673, 23.484], [3.89, 10.629, 23.483], [1.812, 0.758, 23.506], [8.042, 2.745, 23.484], [5.966, 0.758, 23.506], [3.891, 2.738, 23.5], [1.814, 4.729, 23.48], [5.965, 4.731, 23.473]]}, "structure_relaxed_in_r2scan": {"lattice_angstrom": [[8.308, 0.0, 0.0], [0.0, 11.84, 0.0], [1.75, 5.136, 42.985]], "species": ["Al", "Al", "Al", "Al", "Al", "Al", "Al", "Al", "Al", "Al", "Al", "Al", "Ti", "Ti", "Ti", "Ti", "Ti", "Ti", "Ti", "Ti", "Ti", "Ti", "Ti", "Ti", "As", "As", "As", "As", "As", "Ga", "As", "As", "In", "In", "In", "In", "Ga", "Ga", "Ga", "As", "As", "Ga", "As", "In", "As", "As", "As", "In", "In", "In", "Ga", "Ga", "Ga", "Ga", "As", "As", "As", "As", "As", "In", "As", "In", "As", "In", "As", "In", "Ga", "As", "Ga", "As", "Ga", "As", "Ga", "As", "As", "In", "As", "In", "As", "In", "As", "In", "Ga", "As", "Ga", "As", "Ga", "As", "Ga", "As", "As", "In", "As", "In", "As", "In", "As", "In", "Ga", "As", "Ga", "As", "Ga", "As", "Ga", "As", "As", "As", "As", "As", "In", "In", "In", "In", "Ga", "Ga", "Ga", "As", "Ga", "As", "As", "As", "In", "As", "As", "In", "In", "As", "In", "Ga", "Ga", "Al", "As", "As", "As", "As", "As", "As", "Ga", "Ti", "Ti", "Ti", "Ti", "Ti", "Ti", "Ti", "Ti", "Ti", "Ti", "Ti", "Ti", "Al", "Al", "Al", "Al", "Al", "Al", "Al", "Al", "Al", "Al", "Al", "Al", "Ti", "Ti", "Ti", "Ti", "Ti", "Ti", "Ti", "Ti", "Ti", "Ti", "Ti", "Ti", "Al", "Al", "Al", "Al", "Al", "Al", "Al", "Al", "Al", "Al", "Al", "Al", "Ti", "Ti", "Ti", "Ti", "Ti", "Ti", "Ti", "Ti", "Ti", "Ti", "Ti", "Ti"], "cartesian_positions_angstrom": [[0.05, 9.464, -17.524], [4.235, 9.475, -17.518], [6.292, 11.448, -17.526], [2.147, 11.455, -17.518], [4.217, 1.565, -17.513], [0.057, 1.566, -17.508], [2.134, 3.522, -17.498], [0.074, 5.475, -17.482], [4.207, 5.472, -17.48], [2.141, 7.423, -17.469], [6.295, 7.497, -17.469], [6.292, 3.511, -17.477], [2.158, 9.476, -15.624], [0.067, 7.485, -15.554], [4.217, 7.479, -15.549], [0.101, 11.437, -15.542], [2.115, 1.567, -15.499], [6.285, 9.574, -15.529], [4.185, 11.478, -15.514], [6.294, 5.49, -15.517], [6.311, 1.529, -15.473], [0.018, 3.493, -15.484], [4.246, 3.482, -15.492], [2.149, 5.366, -15.434], [8.302, 5.479, -13.738], [0.117, 9.453, -13.747], [4.305, 5.446, -13.717], [4.14, 9.504, -13.726], [6.351, 11.58, -13.613], [0.093, 1.538, -13.531], [4.164, 1.574, -13.603], [2.083, 3.327, -13.528], [2.152, 7.576, -13.468], [6.274, 7.618, -13.434], [2.042, 11.383, -13.158], [6.318, 3.415, -12.898], [7.499, 0.7, -11.237], [0.063, 5.791, -11.128], [4.234, 5.793, -11.117], [2.143, 7.111, -10.991], [6.298, 7.14, -10.96], [2.935, 0.536, -10.904], [8.293, 10.741, -9.467], [6.321, 2.652, -9.667], [4.102, 10.703, -9.377], [0.092, 4.251, -9.271], [4.274, 4.289, -9.234], [2.218, 2.688, -9.465], [2.051, 9.088, -9.26], [6.234, 9.142, -9.279], [0.032, 5.868, -7.304], [4.196, 5.898, -7.288], [8.258, 11.87, -7.24], [4.135, 11.871, -7.208], [6.262, 7.317, -7.316], [2.092, 7.291, -7.301], [6.201, 1.389, -7.291], [2.048, 1.343, -7.208], [0.0, 10.478, -5.193], [6.231, 8.88, -5.193], [0.0, 4.557, -5.193], [6.231, 2.96, -5.193], [4.154, 10.478, -5.193], [2.077, 8.88, -5.193], [4.154, 4.557, -5.193], [2.077, 2.96, -5.193], [0.0, 0.0, -3.116], [6.231, 7.283, -3.116], [0.0, 5.92, -3.116], [6.231, 1.363, -3.116], [4.154, 0.0, -3.116], [2.077, 7.283, -3.116], [4.154, 5.92, -3.116], [2.077, 1.363, -3.116], [0.0, 10.478, -1.038], [6.231, 8.88, -1.038], [0.0, 4.557, -1.038], [6.231, 2.96, -1.038], [4.154, 10.478, -1.038], [2.077, 8.88, -1.038], [4.154, 4.557, -1.038], [2.077, 2.96, -1.038], [0.0, 0.0, 1.038], [6.231, 7.283, 1.038], [0.0, 5.92, 1.038], [6.231, 1.363, 1.038], [4.154, 0.0, 1.038], [2.077, 7.283, 1.038], [4.154, 5.92, 1.038], [2.077, 1.363, 1.038], [0.0, 10.478, 3.116], [6.231, 8.88, 3.116], [0.0, 4.557, 3.116], [6.231, 2.96, 3.116], [4.154, 10.478, 3.116], [2.077, 8.88, 3.116], [4.154, 4.557, 3.116], [2.077, 2.96, 3.116], [0.0, 0.0, 5.193], [6.231, 7.283, 5.193], [0.0, 5.92, 5.193], [6.231, 1.363, 5.193], [4.154, 0.0, 5.193], [2.077, 7.283, 5.193], [4.154, 5.92, 5.193], [2.077, 1.363, 5.193], [0.001, 10.387, 7.135], [4.129, 10.387, 7.202], [0.022, 4.61, 7.299], [4.132, 4.645, 7.339], [6.225, 3.04, 7.238], [6.225, 8.824, 7.296], [2.077, 2.944, 7.308], [2.058, 8.774, 7.36], [4.19, 11.755, 9.223], [8.234, 11.566, 9.266], [0.062, 6.174, 9.269], [6.25, 1.246, 9.204], [4.021, 6.225, 9.346], [2.007, 1.102, 9.319], [6.264, 7.483, 9.551], [2.02, 7.616, 9.701], [7.301, 9.634, 10.94], [8.151, 4.498, 11.09], [3.992, 4.478, 11.094], [6.076, 2.942, 11.122], [1.901, 2.93, 11.125], [4.62, 10.779, 11.581], [3.835, 8.81, 13.227], [8.068, 4.828, 13.478], [3.904, 4.807, 13.491], [3.91, 0.585, 13.535], [5.922, 6.632, 13.579], [1.875, 6.638, 13.557], [7.832, 8.884, 13.61], [1.793, 10.806, 13.735], [5.976, 2.54, 13.764], [1.874, 2.554, 13.768], [6.053, 10.787, 13.77], [8.06, 6.77, 15.412], [1.801, 8.664, 15.425], [5.967, 4.721, 15.434], [8.073, 2.761, 15.441], [1.829, 4.734, 15.441], [3.887, 6.687, 15.462], [3.9, 2.776, 15.513], [5.907, 8.608, 15.519], [8.073, 10.637, 15.55], [1.852, 0.736, 15.587], [5.945, 0.764, 15.607], [3.88, 10.602, 15.628], [8.05, 4.742, 17.446], [8.06, 0.795, 17.459], [1.804, 6.696, 17.488], [3.897, 4.738, 17.479], [8.051, 8.639, 17.491], [1.82, 2.783, 17.487], [5.98, 2.796, 17.491], [5.965, 6.669, 17.492], [3.866, 8.611, 17.5], [5.979, 10.602, 17.502], [3.887, 0.798, 17.524], [1.803, 10.602, 17.528], [8.041, 6.682, 19.49], [3.888, 6.678, 19.503], [1.809, 8.65, 19.5], [8.039, 10.641, 19.46], [5.968, 8.654, 19.478], [3.894, 10.632, 19.451], [1.811, 0.784, 19.457], [8.05, 2.755, 19.469], [5.974, 0.781, 19.43], [3.891, 2.761, 19.477], [1.807, 4.727, 19.498], [5.979, 4.724, 19.495], [8.044, 4.71, 21.494], [3.891, 4.709, 21.493], [1.81, 6.696, 21.491], [8.039, 8.68, 21.482], [5.967, 6.698, 21.49], [3.895, 8.677, 21.489], [1.811, 10.653, 21.482], [8.042, 0.769, 21.487], [5.97, 10.652, 21.484], [3.894, 0.769, 21.485], [1.815, 2.732, 21.494], [5.968, 2.73, 21.49], [8.045, 6.707, 23.473], [3.887, 6.706, 23.48], [1.803, 8.675, 23.484], [8.041, 10.641, 23.514], [5.976, 8.673, 23.492], [3.893, 10.63, 23.499], [1.815, 0.755, 23.526], [8.042, 2.739, 23.498], [5.967, 0.755, 23.534], [3.895, 2.732, 23.513], [1.821, 4.73, 23.489], [5.962, 4.732, 23.488]]}}, {"contact_face": "(100)", "contact_strains_percent": [2.2, -0.7], "area_angstrom2": 98.4, "formula": "Al40As49Ga23In21Ti43", "electron_barrier_eV": -0.16, "hole_barrier_eV": 0.68, "interface_energy_J_per_m2": 0.67, "rough_electron_barriers_at_the_semiconductors_upper_and_lower_faces_from_the_field_in_its_middle_eV": [0.0, -0.32], "k_mesh": [4, 2, 1], "largest_force_eV_per_angstrom": 0.093, "relaxation_settled": true, "thickest_mixed_layer_angstrom": 0.7, "contact_atoms": 83, "contact_atoms_over_3.6_angstrom_from_the_semiconductors": 51, "structure_from_the_learned_potential": {"lattice_angstrom": [[8.308, 0.0, 0.0], [0.0, 11.84, 0.0], [2.308, -5.819, 37.755]], "species": ["Al", "Al", "Al", "Al", "Al", "Ti", "Ti", "Ti", "Ti", "Al", "Ti", "Ti", "Al", "Al", "Al", "Al", "Al", "Al", "Ti", "Ti", "Ti", "Ti", "Ti", "Ti", "As", "As", "As", "Ga", "As", "As", "Ga", "Ti", "Ga", "As", "In", "As", "As", "In", "In", "As", "In", "Ga", "Ga", "Ga", "Ga", "As", "As", "As", "As", "As", "In", "As", "In", "As", "In", "As", "In", "Ga", "As", "Ga", "As", "Ga", "As", "Ga", "As", "As", "In", "As", "In", "As", "In", "As", "In", "Ga", "As", "Ga", "As", "Ga", "As", "Ga", "As", "As", "In", "As", "In", "As", "In", "As", "In", "Ga", "As", "Ga", "As", "Ga", "As", "Ga", "As", "As", "As", "As", "As", "In", "In", "In", "In", "Ga", "Ga", "Ga", "Ga", "As", "As", "As", "As", "As", "As", "As", "Ti", "Ti", "Ti", "In", "Ti", "Ti", "Ti", "Al", "Al", "Al", "Al", "As", "Al", "Ti", "Ti", "Ti", "Ti", "Al", "Ti", "Ti", "Al", "Al", "Al", "Al", "Ti", "Al", "Ti", "Al", "Ti", "Al", "Ti", "Al", "Ti", "Al", "Ti", "Al", "Ti", "Al", "Ti", "Al", "Ti", "Al", "Ti", "Al", "Ti", "Al", "Ti", "Al", "Ti", "Al", "Ti", "Al", "Ti", "Al", "Ti", "Al", "Ti", "Al", "Ti", "Al"], "cartesian_positions_angstrom": [[1.847, 11.156, -15.657], [5.984, 11.151, -15.634], [1.85, 3.286, -15.645], [1.856, 7.216, -15.629], [5.999, 3.274, -15.633], [8.073, 1.316, -15.62], [3.91, 1.314, -15.618], [8.085, 5.248, -15.616], [8.088, 9.164, -15.606], [6.01, 7.232, -15.606], [3.936, 5.265, -15.606], [3.92, 9.149, -15.59], [1.88, 9.183, -13.73], [6.03, 5.246, -13.751], [1.826, 1.296, -13.735], [1.868, 5.242, -13.748], [5.966, 1.289, -13.689], [5.994, 9.182, -13.658], [8.005, 11.201, -13.641], [3.918, 11.162, -13.613], [3.934, 3.327, -13.56], [8.118, 7.163, -13.532], [8.089, 3.327, -13.551], [3.956, 7.167, -13.455], [1.816, 11.144, -12.126], [1.878, 3.149, -12.0], [6.022, 3.176, -11.985], [5.977, 11.109, -11.803], [1.861, 7.473, -11.757], [6.168, 7.472, -11.704], [8.177, 5.41, -11.516], [8.239, 9.452, -11.507], [4.043, 5.386, -11.487], [4.302, 10.571, -9.568], [2.218, 8.947, -9.426], [8.269, 10.4, -9.26], [8.25, 4.643, -9.199], [2.001, 3.048, -9.308], [6.174, 3.064, -9.294], [4.084, 4.614, -9.167], [6.151, 8.774, -9.248], [4.202, 11.744, -7.349], [0.019, 11.84, -7.238], [0.015, 5.998, -7.185], [4.1, 5.977, -7.164], [2.112, 1.317, -7.348], [6.239, 1.337, -7.335], [2.087, 7.36, -7.32], [6.203, 7.234, -7.206], [0.0, 10.478, -5.193], [6.231, 8.88, -5.193], [0.0, 4.557, -5.193], [6.231, 2.96, -5.193], [4.154, 10.478, -5.193], [2.077, 8.88, -5.193], [4.154, 4.557, -5.193], [2.077, 2.96, -5.193], [0.0, 0.0, -3.116], [6.231, 7.283, -3.116], [0.0, 5.92, -3.116], [6.231, 1.363, -3.116], [4.154, 0.0, -3.116], [2.077, 7.283, -3.116], [4.154, 5.92, -3.116], [2.077, 1.363, -3.116], [0.0, 10.478, -1.038], [6.231, 8.88, -1.038], [0.0, 4.557, -1.038], [6.231, 2.96, -1.038], [4.154, 10.478, -1.038], [2.077, 8.88, -1.038], [4.154, 4.557, -1.038], [2.077, 2.96, -1.038], [0.0, 0.0, 1.038], [6.231, 7.283, 1.038], [0.0, 5.92, 1.038], [6.231, 1.363, 1.038], [4.154, 0.0, 1.038], [2.077, 7.283, 1.038], [4.154, 5.92, 1.038], [2.077, 1.363, 1.038], [0.0, 10.478, 3.116], [6.231, 8.88, 3.116], [0.0, 4.557, 3.116], [6.231, 2.96, 3.116], [4.154, 10.478, 3.116], [2.077, 8.88, 3.116], [4.154, 4.557, 3.116], [2.077, 2.96, 3.116], [0.0, 0.0, 5.193], [6.231, 7.283, 5.193], [0.0, 5.92, 5.193], [6.231, 1.363, 5.193], [4.154, 0.0, 5.193], [2.077, 7.283, 5.193], [4.154, 5.92, 5.193], [2.077, 1.363, 5.193], [4.152, 10.492, 7.166], [-0.001, 4.542, 7.192], [-0.002, 10.398, 7.197], [4.152, 4.542, 7.336], [2.126, 8.842, 7.311], [6.176, 8.843, 7.312], [6.22, 2.921, 7.359], [2.084, 2.92, 7.359], [0.001, 6.291, 8.865], [4.154, 11.952, 9.134], [0.0, 11.778, 9.22], [4.153, 5.716, 9.523], [6.268, 1.371, 9.548], [2.04, 1.371, 9.548], [2.18, 7.37, 9.607], [6.126, 7.37, 9.606], [4.151, 9.906, 10.473], [8.305, 9.577, 10.62], [8.301, 5.156, 10.964], [2.196, 9.155, 11.889], [6.104, 9.156, 11.892], [2.286, 5.669, 11.914], [4.15, 3.42, 11.938], [6.009, 5.672, 11.914], [2.059, 1.375, 12.152], [6.24, 1.373, 12.152], [8.304, 7.338, 12.337], [8.305, 11.256, 12.409], [8.303, 3.228, 12.391], [4.15, 11.287, 12.472], [4.147, 7.376, 12.585], [8.303, 5.34, 14.17], [6.21, 3.428, 14.175], [2.09, 3.427, 14.176], [2.02, 7.325, 14.211], [6.28, 7.326, 14.211], [8.304, 9.29, 14.252], [6.234, 11.204, 14.243], [2.069, 11.202, 14.243], [4.151, 1.426, 14.215], [4.15, 5.339, 14.243], [8.306, 1.377, 14.249], [4.149, 9.32, 14.311], [6.236, 1.413, 16.195], [4.152, 11.281, 16.208], [2.069, 1.412, 16.197], [8.306, 11.255, 16.207], [6.225, 5.354, 16.223], [4.151, 3.374, 16.185], [2.079, 5.355, 16.224], [8.306, 3.385, 16.169], [6.224, 9.269, 16.26], [4.151, 7.31, 16.223], [2.08, 9.269, 16.261], [8.305, 7.307, 16.22], [6.233, 3.372, 18.176], [4.154, 1.406, 18.168], [2.074, 3.372, 18.178], [8.308, 1.405, 18.167], [6.231, 7.306, 18.207], [4.152, 5.336, 18.19], [2.073, 7.308, 18.208], [8.305, 5.335, 18.192], [6.233, 11.276, 18.185], [4.154, 9.293, 18.197], [2.076, 11.274, 18.187], [8.306, 9.291, 18.197], [6.234, 5.329, 20.159], [4.155, 3.362, 20.161], [2.069, 5.332, 20.158], [8.307, 3.361, 20.169], [6.232, 9.301, 20.143], [4.152, 7.316, 20.168], [2.076, 9.298, 20.142], [8.302, 7.316, 20.172], [6.237, 1.402, 20.141], [4.158, 11.275, 20.165], [2.076, 1.4, 20.14], [8.309, 11.274, 20.168]]}, "structure_relaxed_in_r2scan": {"lattice_angstrom": [[8.308, 0.0, 0.0], [0.0, 11.84, 0.0], [2.298, -5.817, 37.748]], "species": ["Al", "Al", "Al", "Al", "Al", "Ti", "Ti", "Ti", "Ti", "Al", "Ti", "Ti", "Al", "Al", "Al", "Al", "Al", "Al", "Ti", "Ti", "Ti", "Ti", "Ti", "Ti", "As", "As", "As", "Ga", "As", "As", "Ga", "Ti", "Ga", "As", "In", "As", "As", "In", "In", "As", "In", "Ga", "Ga", "Ga", "Ga", "As", "As", "As", "As", "As", "In", "As", "In", "As", "In", "As", "In", "Ga", "As", "Ga", "As", "Ga", "As", "Ga", "As", "As", "In", "As", "In", "As", "In", "As", "In", "Ga", "As", "Ga", "As", "Ga", "As", "Ga", "As", "As", "In", "As", "In", "As", "In", "As", "In", "Ga", "As", "Ga", "As", "Ga", "As", "Ga", "As", "As", "As", "As", "As", "In", "In", "In", "In", "Ga", "Ga", "Ga", "Ga", "As", "As", "As", "As", "As", "As", "As", "Ti", "Ti", "Ti", "In", "Ti", "Ti", "Ti", "Al", "Al", "Al", "Al", "As", "Al", "Ti", "Ti", "Ti", "Ti", "Al", "Ti", "Ti", "Al", "Al", "Al", "Al", "Ti", "Al", "Ti", "Al", "Ti", "Al", "Ti", "Al", "Ti", "Al", "Ti", "Al", "Ti", "Al", "Ti", "Al", "Ti", "Al", "Ti", "Al", "Ti", "Al", "Ti", "Al", "Ti", "Al", "Ti", "Al", "Ti", "Al", "Ti", "Al", "Ti", "Al", "Ti", "Al"], "cartesian_positions_angstrom": [[1.851, 11.149, -15.661], [5.984, 11.142, -15.643], [1.858, 3.278, -15.632], [1.864, 7.207, -15.601], [6.008, 3.271, -15.624], [8.078, 1.326, -15.628], [3.926, 1.329, -15.625], [8.098, 5.25, -15.608], [8.099, 9.146, -15.605], [6.016, 7.221, -15.586], [3.938, 5.259, -15.611], [3.928, 9.134, -15.585], [1.888, 9.183, -13.709], [6.029, 5.233, -13.751], [1.838, 1.266, -13.747], [1.875, 5.23, -13.725], [5.974, 1.291, -13.692], [6.005, 9.186, -13.645], [8.02, 11.187, -13.688], [3.934, 11.14, -13.617], [3.933, 3.314, -13.564], [8.114, 7.159, -13.514], [8.1, 3.312, -13.542], [3.97, 7.171, -13.412], [1.823, 11.139, -12.097], [1.89, 3.07, -11.997], [6.029, 3.125, -11.972], [6.066, 11.147, -11.816], [1.866, 7.513, -11.742], [6.151, 7.508, -11.689], [8.128, 5.383, -11.557], [8.225, 9.428, -11.549], [4.057, 5.331, -11.533], [4.296, 10.617, -9.579], [2.219, 8.98, -9.429], [8.25, 10.37, -9.231], [8.24, 4.649, -9.2], [1.991, 3.049, -9.308], [6.168, 3.069, -9.279], [4.075, 4.616, -9.171], [6.122, 8.794, -9.247], [4.192, 11.741, -7.358], [0.006, 11.838, -7.249], [0.013, 6.003, -7.194], [4.092, 5.982, -7.172], [2.101, 1.32, -7.338], [6.228, 1.341, -7.317], [2.078, 7.368, -7.318], [6.196, 7.238, -7.202], [0.0, 10.478, -5.193], [6.231, 8.88, -5.193], [0.0, 4.557, -5.193], [6.231, 2.96, -5.193], [4.154, 10.478, -5.193], [2.077, 8.88, -5.193], [4.154, 4.557, -5.193], [2.077, 2.96, -5.193], [0.0, 0.0, -3.116], [6.231, 7.283, -3.116], [0.0, 5.92, -3.116], [6.231, 1.363, -3.116], [4.154, 0.0, -3.116], [2.077, 7.283, -3.116], [4.154, 5.92, -3.116], [2.077, 1.363, -3.116], [0.0, 10.478, -1.038], [6.231, 8.88, -1.038], [0.0, 4.557, -1.038], [6.231, 2.96, -1.038], [4.154, 10.478, -1.038], [2.077, 8.88, -1.038], [4.154, 4.557, -1.038], [2.077, 2.96, -1.038], [0.0, 0.0, 1.038], [6.231, 7.283, 1.038], [0.0, 5.92, 1.038], [6.231, 1.363, 1.038], [4.154, 0.0, 1.038], [2.077, 7.283, 1.038], [4.154, 5.92, 1.038], [2.077, 1.363, 1.038], [0.0, 10.478, 3.116], [6.231, 8.88, 3.116], [0.0, 4.557, 3.116], [6.231, 2.96, 3.116], [4.154, 10.478, 3.116], [2.077, 8.88, 3.116], [4.154, 4.557, 3.116], [2.077, 2.96, 3.116], [0.0, 0.0, 5.193], [6.231, 7.283, 5.193], [0.0, 5.92, 5.193], [6.231, 1.363, 5.193], [4.154, 0.0, 5.193], [2.077, 7.283, 5.193], [4.154, 5.92, 5.193], [2.077, 1.363, 5.193], [4.153, 10.507, 7.167], [-0.002, 4.539, 7.179], [-0.001, 10.372, 7.158], [4.152, 4.56, 7.337], [2.148, 8.842, 7.323], [6.158, 8.843, 7.322], [6.214, 2.926, 7.379], [2.091, 2.926, 7.379], [-0.002, 6.297, 8.876], [4.152, 12.013, 9.129], [-0.002, 11.832, 9.127], [4.152, 5.7, 9.581], [6.281, 1.38, 9.565], [2.024, 1.38, 9.565], [2.181, 7.378, 9.592], [6.124, 7.38, 9.591], [4.152, 9.948, 10.457], [8.306, 9.646, 10.591], [8.304, 5.086, 10.926], [2.196, 9.185, 11.87], [6.106, 9.185, 11.872], [2.261, 5.62, 11.957], [4.152, 3.393, 11.971], [6.038, 5.625, 11.953], [2.074, 1.389, 12.255], [6.23, 1.389, 12.255], [8.306, 7.315, 12.318], [8.306, 11.257, 12.42], [8.308, 3.248, 12.421], [4.152, 11.305, 12.462], [4.15, 7.377, 12.535], [8.307, 5.348, 14.206], [6.196, 3.437, 14.203], [2.108, 3.438, 14.201], [2.024, 7.338, 14.191], [6.278, 7.337, 14.191], [8.306, 9.282, 14.256], [6.236, 11.168, 14.27], [2.068, 11.167, 14.272], [4.153, 1.425, 14.237], [4.152, 5.371, 14.25], [8.307, 1.377, 14.259], [4.152, 9.308, 14.304], [6.243, 1.405, 16.2], [4.151, 11.271, 16.227], [2.061, 1.405, 16.201], [8.308, 11.241, 16.22], [6.224, 5.368, 16.225], [4.152, 3.377, 16.195], [2.08, 5.368, 16.224], [8.307, 3.394, 16.177], [6.222, 9.263, 16.266], [4.152, 7.315, 16.229], [2.081, 9.262, 16.269], [8.305, 7.302, 16.216], [6.231, 3.365, 18.18], [4.153, 1.404, 18.174], [2.073, 3.366, 18.182], [8.307, 1.406, 18.17], [6.239, 7.306, 18.209], [4.15, 5.339, 18.192], [2.061, 7.304, 18.208], [8.305, 5.335, 18.188], [6.23, 11.279, 18.192], [4.152, 9.29, 18.202], [2.074, 11.282, 18.198], [8.305, 9.29, 18.203], [6.236, 5.325, 20.145], [4.155, 3.361, 20.161], [2.065, 5.323, 20.143], [8.303, 3.357, 20.17], [6.23, 9.305, 20.135], [4.152, 7.312, 20.163], [2.076, 9.3, 20.131], [8.301, 7.315, 20.167], [6.231, 1.408, 20.14], [4.154, 11.276, 20.173], [2.075, 1.407, 20.145], [8.309, 11.276, 20.176]]}}], "notes_on_the_results": {"notes": ["in cells 1, 2 and 4 the two interfaces together are rich in the semiconductor's anions, as the search could choose among a face's endings and add atoms; a real contact with fewer to draw on could have another barrier", "at electron barriers under 0.17 eV the Fermi level is inside r²SCAN's own conduction band, whose electrons may hold the barrier up", "in 1 of its 4 cells the two crystals have mixed, so the interface isn't abrupt: the barrier there is that of the mixed layer found, and not of the contact's own crystal and face, and the interface energy includes the heat of that reaction, as far as this thin cell and short search let it go", "the search could add or remove atoms at the chemical potentials given, as if from a reservoir, and the interface energy includes what that gained; had the two crystals been their only source, with pure elements left over or the alloy's proportions shifted, the same cells would give 0.91 J/m², or less if those elements reacted in turn", "the calculated gap is 0.2 to 0.4 eV narrower than the measured one"]}, "run_times": ["structure search with the learned potential PET-MAD, 7 runs (80 to 199 atoms): 495 to 1,082 s each on 16 vCPUs (AMD EPYC, Intel Xeon).", "r²SCAN relaxation in our DFT code, 3 runs (80 to 176 atoms): 51 to 162 s each on 16 vCPUs (AMD EPYC).", "r²SCAN single point in our DFT code (80 atoms): 804 s on 16 vCPUs (Intel Xeon).", "r²SCAN single point in our DFT code (90 atoms): 65 s on 16 vCPUs (AMD EPYC).", "r²SCAN relaxation in our DFT code (199 atoms): 397 s on 60 vCPUs (AMD EPYC).", "r²SCAN single point in our DFT code, 2 runs (176 to 199 atoms): 112 to 186 s each on 60 vCPUs (AMD EPYC)."]}